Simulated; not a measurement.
{"formula": "Mg2CdTe3", "space_group": "Cc", "property": "point defect", "of": {"defect": "Tb on Cd's site"}, "method": {"name": "HSE06 supercell at one k-point, with the atoms held where r²SCAN+rVV10 left them after a search in PBEsol, and corrected for its size, with the 4f electrons of Tb held in the core, as many as Tb³⁺ has", "program": "VASP 6.6.1, with our DFT code for the band gap and the permittivities, and pydefect 0.10.1 for the correction", "known_error": "This sort of defect wasn't checked systematically, but donors' levels deeper than 0.1 eV were 0.3 eV from measured ones on average, and anion vacancies' 0.5 eV; any level at which the 4f shell of Tb gains or loses an electron is missing, and so is any charge that needs one."}, "notes": ["Charges from +1 to −3 were calculated, in a supercell of 48 atoms whose images lie 12.1 Å apart. There, at one mean-value k-point, away from Γ, VASP relaxed 18 defect structures with PBEsol, and then, with r²SCAN+rVV10, the best at each charge that the defect held. A relaxation stops, often at its first step in the second functional, once it is predicted to gain under 4 meV more in the first or 8 meV in the second, and that gain is counted. One that runs out of steps may have up to 50 meV left. The size correction (after Kumagai and Oba) uses a static permittivity of 8.1 to 8.2 by axis.", "The 4f electrons of Tb are held in the core, so any band edge, level or trapping that they would bring is left out.", "This Tb has its usual valence at a charge of +1, so at −1 the last electrons may be trapped on the host's atoms beside it. Only the nearest neighbours are listed, so longer bonds may be left out.", "The remaining notes are on the crystal's structure and ground state.", "The gap in r²SCAN+rVV10 is typically 20 to 30% too narrow, by our tests.", "With spin–orbit coupling a gap in r²SCAN+rVV10 is usually too narrow, so it needn't be nearer the real one than the gap without."], "caution": "Some of these results are doubtful; see the notes after them.", "values": {"host_band_gap_eV": 2.71, "stable_charges": [1, -1], "transition_levels": [{"charges": "+1/-1", "above_valence_band_eV": 2.42, "below_conduction_band_eV": 0.29}]}, "structure": {"cell": {"a": 7.914, "b": 13.713, "c": 7.921, "beta": 109.45}, "sites": [["Mg", "4a", 0, 0.0831, 0], ["Mg", "4a", 0.0017, 0.2495, 0.5001], ["Cd", "4a", 0.0016, 0.4161, 1.0007], ["Te", "4a", 0.3733, 0.0853, 0.122], ["Te", "4a", 0.3748, 0.2524, 0.6272], ["Te", "4a", 0.3806, 0.4166, 0.1272]], "relaxed_in": "r²SCAN+rVV10", "starting_structure": "a calculated one from the Alexandria database"}, "ground_state": {"method": "r²SCAN+rVV10", "program": "our DFT code", "energy_above_hull_meV_per_atom": 2, "magnetic_order": "none"}, "notes_on_the_results": {"notes": ["VASP then ran HSE06 on four of the defect's structures and on the perfect cell, with the atoms held. Those are the states that were stable in r²SCAN or might become so, and the hybrid hasn't tested any other charge. The valence-band top is the perfect cell's highest level, moved by r²SCAN's step from its k-point to the true top, and the gap of 2.7 eV is HSE06's by our DFT code. These values leave out spin–orbit coupling, which narrows the ground state's gap by 0.26 eV.", "As the Fermi level rises through the gap, the defect's charge goes from +1 to −1. (+1/−1) lies 2.42 eV above the valence-band top and 0.29 eV below the conduction-band bottom. It takes more than one electron at once (negative U), and there the charge 0 lies 0.24 eV higher.", "Counting from the valence-band top, the study from r²SCAN+rVV10's energies, in the same gap, has (+1/−1) at 2.33 eV.", "At a charge of +1, it has 4 Te at 2.95 Å, where Cd had 4 Te at 2.83 Å. At a charge of −1, it has 4 Te at 2.96 to 3.07 Å and 1 Cd at 3.02 Å, where Cd had 4 Te at 2.83 Å, and lies 0.4 Å off the site, and one Cd atom has moved 1.8 Å towards the defect's site.", "HSE06 often makes so wide a gap too narrow, by a few tenths of an eV or, in the widest, by over 2 eV, so levels may lie further from one edge or both than is given, and one just inside the true gap may be missed."]}, "run_times": {"this_property": ["Our DFT code, r²SCAN single point, 2 runs (12 atoms): 36 s (3×3×3 k-mesh) and 56 s (96 k-points) on 4 vCPUs (Intel Xeon Platinum 8488C).", "Our DFT code, r²SCAN single point with band energies, 3 runs (12 atoms): from 12 s (3×3×3 k-mesh, bands at 5 k-points) to 37 s (3×3×3 k-mesh, bands at 80 k-points) on 4 vCPUs (AMD EPYC), summing to 81 s.", "Our DFT code, HSE06 single point with band energies (12 atoms, 3×3×3 k-mesh, bands at 1 k-point): 86 s on 16 vCPUs (AMD EPYC).", "Our DFT code, r²SCAN DFPT Γ-point phonons, permittivity and Born charges with their ground state (12 atoms, 36 k-points, further k-points of its own for the field's response): 77 s on 16 vCPUs (AMD EPYC).", "pydefect, finite-size charge corrections, 28 runs: 2 to 3 s each on 4 vCPUs, summing to 68 s.", "Its runs, timed or not, include those on the perfect crystal, and the semilocal search for the defect's structures."]}}